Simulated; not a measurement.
{"series": "Responses to fields and strains: Wurtzites with 1 Gd on cation sites, in a cell of 48 formula units, stress-free", "what_changes": "the host", "about": "These values are gathered from the members' own records, and the series may have further members that aren't given here. A pair of members is compared in the methods that have both. The methods disagree on it if two put it in opposite orders, each by more than any stated margin, and it's otherwise too close to tell if one is within that margin. Signs are counted likewise. A percentage is null where the mean size is within the margin. Agreement between methods doesn't show that they're right.", "quantities": [{"quantity": "the wurtzite phase's static permittivity along c", "methods_and_checks": [{"for": ["Al0.75Sc0.25N", "Al0.67Sc0.33N", "Al0.83Sc0.17N"], "about": "DFT, for one domain at 0 K, from structures that the learned potential PET-MAD proposed. Each functional has its own relaxations. Against measurements, the static permittivity of stress-free cells in r²SCAN+rVV10 had errors of −35 to +15% (9 values) in AlN and its alloys."}, {"for": ["Ga0.75Sc0.25N"], "about": "DFT, for one domain at 0 K, from structures that the learned potential PET-MAD proposed. Each functional has its own relaxations. Against measurements, the static permittivity of stress-free cells in r²SCAN+rVV10 had errors of +0 to +1% (2 values) in GaN."}], "members": [{"member": "Al0.75Sc0.25N", "r²SCAN+rVV10": 12.2, "r²SCAN": 12.23, "PBEsol": 13.06, "LDA": 12.83, "HSE06": 12.09}, {"member": "Al0.67Sc0.33N", "r²SCAN+rVV10": 13.14, "r²SCAN": 13.11, "PBEsol": 14.15, "LDA": 13.99, "HSE06": 12.96}, {"member": "Al0.83Sc0.17N", "r²SCAN+rVV10": 11.02, "r²SCAN": 11.05, "PBEsol": 11.78, "LDA": 11.53, "HSE06": 10.95}, {"member": "Ga0.75Sc0.25N", "r²SCAN+rVV10": 12.81, "r²SCAN": 12.87, "PBEsol": 13.54, "LDA": 13.17, "HSE06": 12.41}], "agreement": {"margin": 0.05, "all methods": {"on_each_member's_sign": {"agree": 4, "disagree": 0}, "on_each_pair's_order": {"agree": 6, "disagree": 0}}, "r²SCAN against r²SCAN+rVV10": {"on_each_member's_sign": {"agree": 4, "disagree": 0}, "on_each_pair's_order": {"agree": 6, "disagree": 0}, "mean_difference": 0.0225, "mean_absolute_difference_as_percent_of_the_mean_size": 0.3, "mean_absolute_difference_in_changes_between_members_as_percent_of_their_mean_size": 3.9}, "PBEsol against r²SCAN+rVV10": {"on_each_member's_sign": {"agree": 4, "disagree": 0}, "on_each_pair's_order": {"agree": 6, "disagree": 0}, "mean_difference": 0.84, "mean_absolute_difference_as_percent_of_the_mean_size": 6.8, "mean_absolute_difference_in_changes_between_members_as_percent_of_their_mean_size": 13.5}, "LDA against r²SCAN+rVV10": {"on_each_member's_sign": {"agree": 4, "disagree": 0}, "on_each_pair's_order": {"agree": 6, "disagree": 0}, "mean_difference": 0.587, "mean_absolute_difference_as_percent_of_the_mean_size": 4.8, "mean_absolute_difference_in_changes_between_members_as_percent_of_their_mean_size": 22.8}, "HSE06 against r²SCAN+rVV10": {"on_each_member's_sign": {"agree": 4, "disagree": 0}, "on_each_pair's_order": {"agree": 6, "disagree": 0}, "mean_difference": -0.19, "mean_absolute_difference_as_percent_of_the_mean_size": 1.5, "mean_absolute_difference_in_changes_between_members_as_percent_of_their_mean_size": 15.2}}}, {"quantity": "the wurtzite phase's e33, in C/m²", "methods_and_checks": [{"for": ["Al0.75Sc0.25N", "Al0.67Sc0.33N", "Al0.83Sc0.17N"], "about": "DFT, for one domain at 0 K, from structures that the learned potential PET-MAD proposed. Each functional has its own relaxations. Against measurements, the constants e of stress-free cells in r²SCAN+rVV10 had errors of −13 to +24% (14 values) in AlN and its alloys."}, {"for": ["Ga0.75Sc0.25N"], "about": "DFT, for one domain at 0 K, from structures that the learned potential PET-MAD proposed. Each functional has its own relaxations. This quantity wasn't checked against measurements in GaN."}], "members": [{"member": "Al0.75Sc0.25N", "r²SCAN+rVV10": 2.21, "r²SCAN": 2.14, "PBEsol": 2.33, "LDA": 2.45, "HSE06": 2.23}, {"member": "Al0.67Sc0.33N", "r²SCAN+rVV10": 2.54, "r²SCAN": 2.43, "PBEsol": 2.71, "LDA": 2.87, "HSE06": 2.54}, {"member": "Al0.83Sc0.17N", "r²SCAN+rVV10": 1.93, "r²SCAN": 1.86, "PBEsol": 2.02, "LDA": 2.12, "HSE06": 1.95}, {"member": "Ga0.75Sc0.25N", "r²SCAN+rVV10": 1.58, "r²SCAN": 1.49, "PBEsol": 1.55, "LDA": 1.65, "HSE06": 1.51}], "agreement": {"margin": 0.015, "all methods": {"on_each_member's_sign": {"agree": 4, "disagree": 0}, "on_each_pair's_order": {"agree": 6, "disagree": 0}}, "r²SCAN against r²SCAN+rVV10": {"on_each_member's_sign": {"agree": 4, "disagree": 0}, "on_each_pair's_order": {"agree": 6, "disagree": 0}, "mean_difference": -0.085, "mean_absolute_difference_as_percent_of_the_mean_size": 4.1, "mean_absolute_difference_in_changes_between_members_as_percent_of_their_mean_size": 4.4}, "PBEsol against r²SCAN+rVV10": {"on_each_member's_sign": {"agree": 4, "disagree": 0}, "on_each_pair's_order": {"agree": 6, "disagree": 0}, "mean_difference": 0.0875, "mean_absolute_difference_as_percent_of_the_mean_size": 5.0, "mean_absolute_difference_in_changes_between_members_as_percent_of_their_mean_size": 19.9}, "LDA against r²SCAN+rVV10": {"on_each_member's_sign": {"agree": 4, "disagree": 0}, "on_each_pair's_order": {"agree": 6, "disagree": 0}, "mean_difference": 0.208, "mean_absolute_difference_as_percent_of_the_mean_size": 10.0, "mean_absolute_difference_in_changes_between_members_as_percent_of_their_mean_size": 26.3}, "HSE06 against r²SCAN+rVV10": {"on_each_member's_sign": {"agree": 4, "disagree": 0}, "on_each_pair's_order": {"agree": 6, "disagree": 0}, "mean_difference": -0.0075, "mean_absolute_difference_as_percent_of_the_mean_size": 1.3, "mean_absolute_difference_in_changes_between_members_as_percent_of_their_mean_size": 9.2}}}, {"quantity": "the wurtzite phase's d33 with its plane clamped, in pm/V", "methods_and_checks": [{"for": ["Al0.75Sc0.25N", "Al0.67Sc0.33N", "Al0.83Sc0.17N"], "about": "DFT, for one domain at 0 K, from structures that the learned potential PET-MAD proposed. Each functional has its own relaxations. Against measurements, the constants d of stress-free cells in r²SCAN+rVV10 had errors of −22 to +28% (9 values) in AlN and its alloys."}, {"for": ["Ga0.75Sc0.25N"], "about": "DFT, for one domain at 0 K, from structures that the learned potential PET-MAD proposed. Each functional has its own relaxations. This quantity wasn't checked against measurements in GaN."}], "members": [{"member": "Al0.75Sc0.25N", "r²SCAN+rVV10": 8.93, "r²SCAN": 8.58, "PBEsol": 10.47, "LDA": 10.67, "HSE06": 9.08}, {"member": "Al0.67Sc0.33N", "r²SCAN+rVV10": 12.36, "r²SCAN": 11.65, "PBEsol": 14.87, "LDA": 15.55, "HSE06": 12.42}, {"member": "Al0.83Sc0.17N", "r²SCAN+rVV10": 6.86, "r²SCAN": 6.6, "PBEsol": 7.89, "LDA": 8.01, "HSE06": 6.99}, {"member": "Ga0.75Sc0.25N", "r²SCAN+rVV10": 6.09, "r²SCAN": 5.73, "PBEsol": 6.3, "LDA": 6.4, "HSE06": 5.76}], "agreement": {"margin": 0.05, "all methods": {"on_each_member's_sign": {"agree": 4, "disagree": 0}, "on_each_pair's_order": {"agree": 6, "disagree": 0}}, "r²SCAN against r²SCAN+rVV10": {"on_each_member's_sign": {"agree": 4, "disagree": 0}, "on_each_pair's_order": {"agree": 6, "disagree": 0}, "mean_difference": -0.42, "mean_absolute_difference_as_percent_of_the_mean_size": 4.9, "mean_absolute_difference_in_changes_between_members_as_percent_of_their_mean_size": 6.5}, "PBEsol against r²SCAN+rVV10": {"on_each_member's_sign": {"agree": 4, "disagree": 0}, "on_each_pair's_order": {"agree": 6, "disagree": 0}, "mean_difference": 1.32, "mean_absolute_difference_as_percent_of_the_mean_size": 15.4, "mean_absolute_difference_in_changes_between_members_as_percent_of_their_mean_size": 35.5}, "LDA against r²SCAN+rVV10": {"on_each_member's_sign": {"agree": 4, "disagree": 0}, "on_each_pair's_order": {"agree": 6, "disagree": 0}, "mean_difference": 1.6, "mean_absolute_difference_as_percent_of_the_mean_size": 18.7, "mean_absolute_difference_in_changes_between_members_as_percent_of_their_mean_size": 44.2}, "HSE06 against r²SCAN+rVV10": {"on_each_member's_sign": {"agree": 4, "disagree": 0}, "on_each_pair's_order": {"agree": 6, "disagree": 0}, "mean_difference": 0.0025, "mean_absolute_difference_as_percent_of_the_mean_size": 2.0, "mean_absolute_difference_in_changes_between_members_as_percent_of_their_mean_size": 7.2}}}, {"quantity": "the wurtzite phase's thickness coupling kt², in %", "methods_and_checks": [{"for": ["Al0.75Sc0.25N", "Al0.67Sc0.33N", "Al0.83Sc0.17N"], "about": "DFT, for one domain at 0 K, from structures that the learned potential PET-MAD proposed. Each functional has its own relaxations. Against measurements, the coupling of stress-free cells in r²SCAN+rVV10 had errors of −4 to +94% (7 values) in AlN and its alloys."}, {"for": ["Ga0.75Sc0.25N"], "about": "DFT, for one domain at 0 K, from structures that the learned potential PET-MAD proposed. Each functional has its own relaxations. This quantity wasn't checked against measurements in GaN."}], "members": [{"member": "Al0.75Sc0.25N", "r²SCAN+rVV10": 15.5, "r²SCAN": 14.5, "PBEsol": 17.4, "LDA": 18.7, "HSE06": 15.9}, {"member": "Al0.67Sc0.33N", "r²SCAN+rVV10": 21.2, "r²SCAN": 19.6, "PBEsol": 24.3, "LDA": 26.5, "HSE06": 21.6}, {"member": "Al0.83Sc0.17N", "r²SCAN+rVV10": 11.9, "r²SCAN": 11.2, "PBEsol": 13.3, "LDA": 14.3, "HSE06": 12.3}, {"member": "Ga0.75Sc0.25N", "r²SCAN+rVV10": 7.8, "r²SCAN": 7.0, "PBEsol": 7.5, "LDA": 8.3, "HSE06": 7.3}], "agreement": {"margin": 0.15, "all methods": {"on_each_member's_sign": {"agree": 4, "disagree": 0}, "on_each_pair's_order": {"agree": 6, "disagree": 0}}, "r²SCAN against r²SCAN+rVV10": {"on_each_member's_sign": {"agree": 4, "disagree": 0}, "on_each_pair's_order": {"agree": 6, "disagree": 0}, "mean_difference": -1.02, "mean_absolute_difference_as_percent_of_the_mean_size": 7.3, "mean_absolute_difference_in_changes_between_members_as_percent_of_their_mean_size": 6.6}, "PBEsol against r²SCAN+rVV10": {"on_each_member's_sign": {"agree": 4, "disagree": 0}, "on_each_pair's_order": {"agree": 6, "disagree": 0}, "mean_difference": 1.53, "mean_absolute_difference_as_percent_of_the_mean_size": 11.9, "mean_absolute_difference_in_changes_between_members_as_percent_of_their_mean_size": 24.4}, "LDA against r²SCAN+rVV10": {"on_each_member's_sign": {"agree": 4, "disagree": 0}, "on_each_pair's_order": {"agree": 6, "disagree": 0}, "mean_difference": 2.85, "mean_absolute_difference_as_percent_of_the_mean_size": 20.2, "mean_absolute_difference_in_changes_between_members_as_percent_of_their_mean_size": 34.7}, "HSE06 against r²SCAN+rVV10": {"on_each_member's_sign": {"agree": 4, "disagree": 0}, "on_each_pair's_order": {"agree": 6, "disagree": 0}, "mean_difference": 0.175, "mean_absolute_difference_as_percent_of_the_mean_size": 3.0, "mean_absolute_difference_in_changes_between_members_as_percent_of_their_mean_size": 6.2}}}, {"quantity": "the wurtzite phase's C33, in GPa", "methods_and_checks": [{"for": ["Al0.75Sc0.25N", "Al0.67Sc0.33N", "Al0.83Sc0.17N"], "about": "DFT, for one domain at 0 K, from structures that the learned potential PET-MAD proposed. Each functional has its own relaxations. Against measurements, the stiffness of stress-free cells in r²SCAN+rVV10 had errors of −16 to +14% (19 values) in AlN and its alloys."}, {"for": ["Ga0.75Sc0.25N"], "about": "DFT, for one domain at 0 K, from structures that the learned potential PET-MAD proposed. Each functional has its own relaxations. Against measurements, the stiffness of stress-free cells in r²SCAN+rVV10 had errors of −2 to +5% (5 values) in GaN."}], "members": [{"member": "Al0.75Sc0.25N", "r²SCAN+rVV10": 248.0, "r²SCAN": 249.0, "PBEsol": 223.0, "LDA": 230.0, "HSE06": 245.0}, {"member": "Al0.67Sc0.33N", "r²SCAN+rVV10": 205.0, "r²SCAN": 209.0, "PBEsol": 182.0, "LDA": 185.0, "HSE06": 204.0}, {"member": "Al0.83Sc0.17N", "r²SCAN+rVV10": 281.0, "r²SCAN": 282.0, "PBEsol": 256.0, "LDA": 265.0, "HSE06": 279.0}, {"member": "Ga0.75Sc0.25N", "r²SCAN+rVV10": 260.0, "r²SCAN": 260.0, "PBEsol": 246.0, "LDA": 258.0, "HSE06": 263.0}], "agreement": {"margin": 1.5, "all methods": {"on_each_member's_sign": {"agree": 4, "disagree": 0}, "on_each_pair's_order": {"agree": 6, "disagree": 0}}, "r²SCAN against r²SCAN+rVV10": {"on_each_member's_sign": {"agree": 4, "disagree": 0}, "on_each_pair's_order": {"agree": 6, "disagree": 0}, "mean_difference": 1.5, "mean_absolute_difference_as_percent_of_the_mean_size": 0.6, "mean_absolute_difference_in_changes_between_members_as_percent_of_their_mean_size": 5.0}, "PBEsol against r²SCAN+rVV10": {"on_each_member's_sign": {"agree": 4, "disagree": 0}, "on_each_pair's_order": {"agree": 6, "disagree": 0}, "mean_difference": -21.8, "mean_absolute_difference_as_percent_of_the_mean_size": 8.8, "mean_absolute_difference_in_changes_between_members_as_percent_of_their_mean_size": 14.6}, "LDA against r²SCAN+rVV10": {"on_each_member's_sign": {"agree": 4, "disagree": 0}, "on_each_pair's_order": {"agree": 6, "disagree": 0}, "mean_difference": -14.0, "mean_absolute_difference_as_percent_of_the_mean_size": 5.6, "mean_absolute_difference_in_changes_between_members_as_percent_of_their_mean_size": 23.3}, "HSE06 against r²SCAN+rVV10": {"on_each_member's_sign": {"agree": 4, "disagree": 0}, "on_each_pair's_order": {"agree": 6, "disagree": 0}, "mean_difference": -0.75, "mean_absolute_difference_as_percent_of_the_mean_size": 0.9, "mean_absolute_difference_in_changes_between_members_as_percent_of_their_mean_size": 7.9}}}]}